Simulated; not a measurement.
{"formula": "Y6PtAs2Se3", "space_group": "C2/m", "property": "Bader charges", "method": {"name": "r²SCAN, with Bader's analysis of the density", "program": "our DFT code", "known_error": "In our tests on over 100 crystals, our DFT code's and VASP's mean charges of an element differed by 0.01 e in the median, and by about 0.3 e at most, in perchlorates, where our DFT code's match a calculation with all the electrons."}, "notes": ["A Bader charge is not an oxidation state: in a salt it's usually smaller, and in an alloy it also counts how the atoms share the space.", "Our own script averages the atoms' charges, and gives any maximum of the density on a bond between two like atoms of a non-metal or metalloid to those atoms.", "Electrons between the atoms, as in an electride, count as an atom's unless the density has a maximum there.", "The values leave out spin–orbit coupling."], "structure": {"cell": {"a": 18.011, "b": 4.067, "c": 8.256, "beta": 103.71}, "sites": [["Y", "4i", 0.1634, 0, 0.0878], ["Y", "4i", 0.1695, 0, 0.5755], ["Y", "4i", 0.4984, 0, 0.7646], ["Pt", "2a", 0, 0, 0], ["As", "4i", 0.3329, 0, 0.6658], ["Se", "2c", 0, 0, 0.5], ["Se", "4i", 0.3303, 0, 0.1687]], "relaxed_in": "r²SCAN", "starting_structure": "a calculated one from the Alexandria database"}, "values": {"mean_charges_e": {"Y": 1.79, "Pt": -2.3, "As": -1.93, "Se": -1.52}, "mean_basin_volumes_Å3": {"Y": 15.7, "Pt": 35.3, "As": 33.0, "Se": 32.7}}, "ground_state": {"method": "r²SCAN", "program": "our DFT code", "energy_above_hull_meV_per_atom": 30, "magnetic_order": "none"}, "run_times": {"this_property": ["Our DFT code, r²SCAN single point with Bader charges (12 atoms, 288 k-points): 17 s on 16 vCPUs (AMD EPYC)."]}}